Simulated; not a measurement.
{"material": "PtSi on CdSe(10-10)", "family": "semiconductors under one contact", "design": {"semiconductor": "CdSe", "face": "(10-10)", "contact": "PtSi"}, "name": "PtSi on CdSe(10-10)", "semiconductor": "CdSe", "semiconductor_face": "(10-10)", "contact": "PtSi", "contact_structure": "MnP type", "contact_space_group": "Pnma", "spin": "none, so any magnetic order is left out", "terminating_element": null, "segregated_element": null, "method": "Periodic cells of alternating semiconductor and contact, each with two interfaces and its own orientation of the contact, which takes the strain. The learned potential PET-MAD chose each cell's endings and arrangement. Our DFT code then relaxed all but the semiconductor's middle in r²SCAN (PAW, 480 eV). A barrier joins r²SCAN's Fermi level to the bulk's HSE06 band edges through the electrostatic potential in that middle, with spin–orbit coupling in the valence edge. It and the interface energy are means of the cell's two interfaces. The interface energy is against the bulk semiconductor and the strained contact, whose strain energy is the learned potential's, at the chemical potentials given, which are in the middle of any range that is left free, and against the pure element for any added atoms. That with no reservoir has each cell at the potentials that favour it least, of those that the two crystals allow. A relaxation has settled once its forces are under 0.12 eV/Å and the next step promises under 0.03 eV, or once they are under 0.35 eV/Å and two steps have gained under 0.03 eV.", "check_against_measurements": {"summary": "The calculated electron barriers were compared with 84 published values, for cleanly laid metals and a few silicides on 16 semiconductors, and their difference between two semiconductors under one contact was 0.42 eV off (root mean square), or 0.38 eV without two partly finished cases. Diamond, SiC, GaN and ZnO were then set aside, as their barriers had been 0.6 to 1.2 eV off in separate checks of changing the contact, and on the other eleven it was 0.30 eV off, against 0.58 eV for predicting none, with barriers that were 0.16 eV too low on average, and nearly 0.4 eV on ZnS, ZnTe and CdTe. The difference between two contacts on one III–V crystal was worse than predicting none, and so was that between two nitrides or other such compounds on Si or Ge. On Ge, counting a later comparison, six of the seven contacts that were calculated under 0.35 eV measure 0.49 to 0.60. The ordered alloys, InAs, GaSb, AlSb, AlP, BP, BAs, BeTe, CdSe, the polar faces of CdS, compound contacts on any of these but Si and Ge, hole barriers, interface energies and the effect of changing the face are unchecked.", "properties": {"electron barrier": {"bar": "missed, with an error in a change of 0.42 eV, against a bar of 0.40 and 1.50 for predicting no change, once two partly finished cases are counted", "least_change_taken_as_resolved": "0.45 eV"}}, "failed": {"a barrier's change between two contacts on one III–V crystal": "an error in a change of 0.22 eV, against a bar of 0.40 and 0.17 for predicting no change", "a barrier's change between two nitrides or other such compounds on Si or Ge": "an error in a change of 0.36 eV, against a bar of 0.40 and 0.26 for predicting no change"}}, "notes": ["every interface is clean and at 0 K; the search lets the outer 3 to 4 Å of each crystal mix, which for a reactive metal can take up most or all of the contact, as that may be only 11 Å thick", "the search is short and can miss the lowest arrangement, and the barriers have no image lowering or band bending", "the k-mesh is shifted to leave out the zone's centre, so states at a band's very edge aren't sampled; a negative barrier means that the Fermi level lies in the band, and its size is rough", "VASP supplied the band edges' small steps from the k-mesh to the true extrema, and the spin–orbit shift"], "electron_barrier_eV": 0.26, "hole_barrier_eV": 1.16, "hse06_band_gap_eV": 1.41, "interface_energy_J_per_m2": 0.95, "interface_energy_with_no_reservoir_J_per_m2": 1.25, "values_are": "means over the cells", "cells_without_a_result": 0, "barrier_standard_error_eV": 0.08, "barrier_standard_error_is": "from the 0.14 eV by which such a contact's cells usually scatter", "chemical_potentials_against_the_elements_eV": {"Cd": -0.76, "Se": -0.76, "Pt": -0.69, "Si": -0.69}, "cells": [{"contact_face": "(102)", "contact_strains_percent": [2.6, -1.9], "area_angstrom2": 92.4, "formula": "Cd42Pt36Se42Si32", "electron_barrier_eV": 0.26, "hole_barrier_eV": 1.16, "interface_energy_J_per_m2": 0.92, "k_mesh": [4, 2, 1], "largest_force_eV_per_angstrom": 0.089, "relaxation_settled": true, "thickest_mixed_layer_angstrom": 0.0, "contact_atoms": 68, "contact_atoms_over_3.6_angstrom_from_the_semiconductors": 46, "structure_from_the_learned_potential": {"lattice_angstrom": [[0.0, 7.089, 0.0], [-13.038, 0.0, 0.0], [-6.037, 1.766, 38.082]], "species": ["Pt", "Pt", "Pt", "Pt", "Si", "Pt", "Pt", "Si", "Si", "Si", "Si", "Si", "Pt", "Pt", "Si", "Si", "Pt", "Pt", "Pt", "Pt", "Cd", "Se", "Se", "Cd", "Se", "Cd", "Cd", "Se", "Cd", "Se", "Cd", "Se", "Se", "Se", "Se", "Cd", "Cd", "Cd", "Cd", "Se", "Cd", "Se", "Cd", "Se", "Cd", "Se", "Cd", "Se", "Cd", "Se", "Cd", "Se", "Cd", "Se", "Cd", "Se", "Cd", "Se", "Cd", "Se", "Cd", "Se", "Cd", "Se", "Cd", "Se", "Cd", "Se", "Cd", "Se", "Cd", "Se", "Cd", "Se", "Cd", "Se", "Cd", "Se", "Cd", "Se", "Cd", "Se", "Cd", "Se", "Cd", "Se", "Cd", "Cd", "Cd", "Se", "Se", "Se", "Se", "Cd", "Se", "Cd", "Se", "Cd", "Cd", "Se", "Cd", "Se", "Se", "Cd", "Pt", "Pt", "Pt", "Pt", "Si", "Si", "Pt", "Pt", "Si", "Si", "Si", "Si", "Si", "Pt", "Pt", "Si", "Pt", "Pt", "Pt", "Pt", "Si", "Si", "Pt", "Pt", "Si", "Si", "Si", "Si", "Pt", "Pt", "Si", "Si", "Pt", "Pt", "Pt", "Pt", "Si", "Si", "Pt", "Pt", "Si", "Si", "Si", "Si", "Pt", "Pt", "Si", "Si"], "cartesian_positions_angstrom": [[-2.665, 0.627, -16.73], [-2.694, 4.187, -16.587], [-9.482, 5.962, -16.268], [-9.492, 2.358, -16.251], [-11.935, 5.946, -15.388], [-6.821, 5.943, -15.379], [-6.841, 2.441, -15.365], [-11.824, 2.391, -15.347], [-4.93, 4.161, -15.193], [-4.756, 0.633, -15.141], [-2.307, 6.021, -14.836], [-2.371, 2.34, -14.845], [-0.531, 0.695, -14.874], [-0.467, 4.101, -14.786], [-8.271, 0.641, -14.582], [-8.2, 4.195, -14.465], [-10.604, 4.207, -14.374], [-10.694, 0.571, -14.297], [-4.386, 5.917, -13.744], [-4.413, 2.425, -13.707], [-12.914, 0.164, -12.254], [-0.131, 4.497, -12.174], [-8.636, 4.426, -12.074], [-8.798, 0.128, -12.052], [-4.33, 4.202, -11.809], [-4.13, 0.506, -11.598], [-11.009, 3.496, -10.973], [-6.59, 0.823, -10.641], [-2.032, 3.587, -10.579], [-10.889, 0.875, -10.637], [-6.575, 3.475, -10.579], [-1.847, 0.933, -10.506], [-10.866, 4.397, -8.374], [-6.555, 4.421, -8.122], [-2.155, 4.446, -8.089], [-6.55, -0.002, -8.111], [-10.872, 7.048, -8.119], [-2.12, 7.096, -8.037], [-8.776, 3.562, -6.913], [-8.719, 0.891, -6.889], [-4.356, 3.54, -6.888], [-4.353, 0.88, -6.908], [-12.96, 3.591, -6.915], [-12.985, 0.921, -6.855], [-4.346, 7.088, -4.391], [-4.346, 4.424, -4.391], [-13.038, 7.088, -4.391], [-13.038, 4.424, -4.391], [-8.692, 7.088, -4.391], [-8.692, 4.424, -4.391], [-6.519, 3.544, -3.136], [-6.519, 0.879, -3.136], [-2.173, 3.544, -3.136], [-2.173, 0.879, -3.136], [-10.865, 3.544, -3.136], [-10.865, 0.879, -3.136], [-2.173, 7.088, -0.627], [-2.173, 4.424, -0.627], [-10.865, 7.088, -0.627], [-10.865, 4.424, -0.627], [-6.519, 7.088, -0.627], [-6.519, 4.424, -0.627], [-4.346, 3.544, 0.627], [-4.346, 0.879, 0.627], [-13.038, 3.544, 0.627], [-13.038, 0.879, 0.627], [-8.692, 3.544, 0.627], [-8.692, 0.879, 0.627], [-13.038, 7.088, 3.136], [-13.038, 4.424, 3.136], [-8.692, 7.088, 3.136], [-8.692, 4.424, 3.136], [-4.346, 7.088, 3.136], [-4.346, 4.424, 3.136], [-2.173, 3.544, 4.391], [-2.173, 0.879, 4.391], [-10.865, 3.544, 4.391], [-10.865, 0.879, 4.391], [-6.519, 3.544, 4.391], [-6.519, 0.879, 4.391], [-10.858, 7.082, 6.886], [-10.867, 4.421, 6.91], [-6.442, 7.103, 6.909], [-6.502, 4.431, 6.892], [-2.256, 7.133, 6.912], [-2.234, 4.462, 6.857], [-0.059, 3.548, 8.037], [-4.345, 3.505, 8.124], [-8.669, 3.539, 8.113], [-0.024, 0.898, 8.086], [-8.661, 0.872, 8.122], [-4.353, 0.853, 8.369], [-0.351, 4.468, 10.506], [-8.656, 7.01, 10.578], [-4.345, 4.417, 10.642], [-0.155, 0.035, 10.572], [-8.646, 4.358, 10.645], [-4.215, 7.041, 10.963], [-11.106, 4.049, 11.605], [-10.906, 0.641, 11.808], [-6.435, 3.658, 12.049], [-6.598, 0.862, 12.079], [-2.056, 0.942, 12.173], [-2.322, 3.7, 12.263], [-10.8, 5.964, 13.712], [-10.871, 2.366, 13.744], [-4.547, 4.042, 14.308], [-4.627, 0.732, 14.375], [-7.036, 0.651, 14.469], [-6.97, 4.159, 14.579], [-1.719, 0.498, 14.777], [-1.665, 4.29, 14.868], [-12.972, 2.476, 14.811], [-12.835, 5.889, 14.863], [-10.475, 4.16, 15.14], [-10.31, 0.621, 15.197], [-3.46, 5.934, 15.293], [-8.398, 5.968, 15.353], [-8.423, 2.386, 15.393], [-3.233, 2.394, 15.4], [-5.744, 5.909, 16.212], [-5.772, 2.407, 16.314], [-12.549, 0.658, 16.6], [-12.571, 4.153, 16.725], [-1.91, 0.586, 17.191], [-1.935, 4.196, 17.28], [-9.729, 0.625, 17.502], [-9.734, 4.177, 17.423], [-7.79, 5.941, 17.667], [-7.782, 2.401, 17.715], [-5.508, 0.595, 17.848], [-5.508, 4.185, 17.846], [-3.524, 5.961, 17.98], [-3.468, 2.374, 17.919], [-11.342, 5.945, 18.07], [-11.33, 2.401, 18.108], [-0.693, 5.954, 18.715], [-0.681, 2.373, 18.716], [-7.541, 0.595, 19.376], [-7.566, 4.206, 19.367], [-9.942, 0.623, 20.012], [-9.939, 4.175, 19.976], [-4.752, 0.605, 20.15], [-4.729, 4.175, 20.106], [-2.725, 5.929, 20.248], [-2.732, 2.384, 20.219], [-0.453, 0.629, 20.402], [-0.452, 4.156, 20.388], [-11.552, 5.933, 20.584], [-11.547, 2.416, 20.658], [-6.322, 5.914, 20.887], [-6.304, 2.41, 20.792]]}, "structure_relaxed_in_r2scan": {"lattice_angstrom": [[0.0, 7.089, 0.0], [-13.038, 0.0, 0.0], [-5.934, 1.771, 38.104]], "species": ["Pt", "Pt", "Pt", "Pt", "Si", "Pt", "Pt", "Si", "Si", "Si", "Si", "Si", "Pt", "Pt", "Si", "Si", "Pt", "Pt", "Pt", "Pt", "Cd", "Se", "Se", "Cd", "Se", "Cd", "Cd", "Se", "Cd", "Se", "Cd", "Se", "Se", "Se", "Se", "Cd", "Cd", "Cd", "Cd", "Se", "Cd", "Se", "Cd", "Se", "Cd", "Se", "Cd", "Se", "Cd", "Se", "Cd", "Se", "Cd", "Se", "Cd", "Se", "Cd", "Se", "Cd", "Se", "Cd", "Se", "Cd", "Se", "Cd", "Se", "Cd", "Se", "Cd", "Se", "Cd", "Se", "Cd", "Se", "Cd", "Se", "Cd", "Se", "Cd", "Se", "Cd", "Se", "Cd", "Se", "Cd", "Se", "Cd", "Cd", "Cd", "Se", "Se", "Se", "Se", "Cd", "Se", "Cd", "Se", "Cd", "Cd", "Se", "Cd", "Se", "Se", "Cd", "Pt", "Pt", "Pt", "Pt", "Si", "Si", "Pt", "Pt", "Si", "Si", "Si", "Si", "Si", "Pt", "Pt", "Si", "Pt", "Pt", "Pt", "Pt", "Si", "Si", "Pt", "Pt", "Si", "Si", "Si", "Si", "Pt", "Pt", "Si", "Si", "Pt", "Pt", "Pt", "Pt", "Si", "Si", "Pt", "Pt", "Si", "Si", "Si", "Si", "Pt", "Pt", "Si", "Si"], "cartesian_positions_angstrom": [[-2.743, 0.622, -16.736], [-2.74, 4.244, -16.539], [-9.575, 5.97, -16.35], [-9.575, 2.325, -16.305], [-12.017, 5.942, -15.399], [-6.911, 5.917, -15.432], [-6.93, 2.46, -15.392], [-11.862, 2.321, -15.332], [-5.026, 4.166, -15.172], [-4.842, 0.622, -15.176], [-2.389, 6.053, -14.862], [-2.453, 2.343, -14.924], [-0.607, 0.697, -14.87], [-0.454, 4.032, -14.81], [-8.302, 0.627, -14.567], [-8.275, 4.209, -14.399], [-10.654, 4.198, -14.486], [-10.713, 0.511, -14.319], [-4.448, 5.937, -13.749], [-4.468, 2.398, -13.739], [-12.797, 0.147, -12.265], [-0.078, 4.499, -12.17], [-8.546, 4.46, -12.003], [-8.761, 0.192, -12.034], [-4.266, 4.174, -11.857], [-4.026, 0.563, -11.678], [-10.934, 3.548, -10.979], [-6.497, 0.801, -10.631], [-1.959, 3.592, -10.576], [-10.833, 0.923, -10.584], [-6.51, 3.451, -10.573], [-1.761, 0.933, -10.513], [-10.853, 4.405, -8.351], [-6.532, 4.416, -8.116], [-2.147, 4.452, -8.09], [-6.521, -0.006, -8.115], [-10.851, 7.05, -8.111], [-2.096, 7.106, -8.057], [-8.761, 3.56, -6.918], [-8.689, 0.889, -6.883], [-4.341, 3.534, -6.889], [-4.324, 0.876, -6.901], [-12.953, 3.59, -6.92], [-12.966, 0.922, -6.845], [-4.346, 7.088, -4.391], [-4.346, 4.424, -4.391], [-13.038, 7.088, -4.391], [-13.038, 4.424, -4.391], [-8.692, 7.088, -4.391], [-8.692, 4.424, -4.391], [-6.519, 3.544, -3.136], [-6.519, 0.879, -3.136], [-2.173, 3.544, -3.136], [-2.173, 0.879, -3.136], [-10.865, 3.544, -3.136], [-10.865, 0.879, -3.136], [-2.173, 7.088, -0.627], [-2.173, 4.424, -0.627], [-10.865, 7.088, -0.627], [-10.865, 4.424, -0.627], [-6.519, 7.088, -0.627], [-6.519, 4.424, -0.627], [-4.346, 3.544, 0.627], [-4.346, 0.879, 0.627], [-13.038, 3.544, 0.627], [-13.038, 0.879, 0.627], [-8.692, 3.544, 0.627], [-8.692, 0.879, 0.627], [-13.038, 7.088, 3.136], [-13.038, 4.424, 3.136], [-8.692, 7.088, 3.136], [-8.692, 4.424, 3.136], [-4.346, 7.088, 3.136], [-4.346, 4.424, 3.136], [-2.173, 3.544, 4.391], [-2.173, 0.879, 4.391], [-10.865, 3.544, 4.391], [-10.865, 0.879, 4.391], [-6.519, 3.544, 4.391], [-6.519, 0.879, 4.391], [-10.877, 7.074, 6.887], [-10.896, 4.416, 6.901], [-6.455, 7.1, 6.917], [-6.533, 4.43, 6.885], [-2.266, 7.13, 6.918], [-2.254, 4.462, 6.845], [-0.084, 3.556, 8.056], [-4.369, 3.503, 8.114], [-8.701, 3.53, 8.116], [-0.033, 0.902, 8.082], [-8.686, 0.864, 8.111], [-4.365, 0.858, 8.35], [-0.43, 4.461, 10.512], [-8.719, 6.984, 10.567], [-4.396, 4.463, 10.586], [-0.234, 0.029, 10.563], [-8.737, 4.335, 10.635], [-4.296, 7.089, 10.977], [-11.2, 4.115, 11.678], [-10.97, 0.622, 11.835], [-6.469, 3.727, 12.031], [-6.694, 0.903, 11.994], [-2.106, 0.94, 12.163], [-2.437, 3.667, 12.264], [-10.796, 5.964, 13.74], [-10.862, 2.371, 13.748], [-4.567, 3.932, 14.305], [-4.632, 0.753, 14.478], [-7.007, 0.681, 14.392], [-6.956, 4.164, 14.568], [-1.767, 0.446, 14.803], [-1.634, 4.299, 14.866], [-12.946, 2.505, 14.821], [-12.805, 5.896, 14.926], [-10.456, 4.158, 15.153], [-10.194, 0.634, 15.167], [-3.494, 5.867, 15.145], [-8.324, 6.006, 15.389], [-8.367, 2.39, 15.426], [-3.176, 2.389, 15.426], [-5.656, 5.886, 16.259], [-5.716, 2.432, 16.399], [-12.543, 0.717, 16.544], [-12.536, 4.147, 16.718], [-1.872, 0.556, 17.189], [-1.912, 4.196, 17.271], [-9.702, 0.629, 17.496], [-9.685, 4.189, 17.439], [-7.728, 5.944, 17.701], [-7.749, 2.411, 17.736], [-5.46, 0.582, 17.84], [-5.473, 4.204, 17.878], [-3.444, 5.945, 18.042], [-3.386, 2.337, 17.952], [-11.295, 5.958, 18.066], [-11.269, 2.408, 18.094], [-0.636, 5.954, 18.695], [-0.634, 2.406, 18.711], [-7.523, 0.616, 19.39], [-7.55, 4.208, 19.406], [-9.932, 0.619, 20.016], [-9.93, 4.182, 19.993], [-4.773, 0.58, 20.147], [-4.728, 4.158, 20.106], [-2.694, 5.921, 20.276], [-2.686, 2.383, 20.213], [-0.424, 0.628, 20.371], [-0.421, 4.174, 20.392], [-11.508, 5.933, 20.612], [-11.529, 2.41, 20.636], [-6.3, 5.9, 20.908], [-6.28, 2.398, 20.82]]}}, {"contact_face": "(101)", "contact_strains_percent": [6.3, -1.9], "area_angstrom2": 61.6, "formula": "Cd29Pt32Se28Si31", "electron_barrier_eV": 0.25, "hole_barrier_eV": 1.16, "interface_energy_J_per_m2": 0.89, "k_mesh": [4, 4, 1], "largest_force_eV_per_angstrom": 0.075, "relaxation_settled": true, "thickest_mixed_layer_angstrom": 0.0, "contact_atoms": 63, "contact_atoms_over_3.6_angstrom_from_the_semiconductors": 47, "structure_from_the_learned_potential": {"lattice_angstrom": [[0.0, 7.089, 0.0], [-8.692, 0.0, 0.0], [2.763, -1.798, 43.08]], "species": ["Pt", "Pt", "Pt", "Si", "Pt", "Si", "Si", "Si", "Si", "Si", "Si", "Pt", "Si", "Pt", "Pt", "Pt", "Se", "Cd", "Cd", "Se", "Cd", "Cd", "Se", "Se", "Se", "Se", "Cd", "Cd", "Cd", "Se", "Cd", "Se", "Cd", "Se", "Cd", "Se", "Cd", "Se", "Cd", "Se", "Cd", "Se", "Cd", "Se", "Cd", "Se", "Cd", "Se", "Cd", "Se", "Cd", "Se", "Cd", "Se", "Cd", "Se", "Cd", "Se", "Cd", "Se", "Cd", "Cd", "Se", "Se", "Se", "Se", "Cd", "Cd", "Cd", "Se", "Cd", "Se", "Cd", "Pt", "Pt", "Pt", "Si", "Pt", "Si", "Si", "Si", "Si", "Si", "Si", "Pt", "Pt", "Pt", "Pt", "Pt", "Pt", "Pt", "Pt", "Si", "Si", "Si", "Si", "Si", "Si", "Si", "Si", "Pt", "Pt", "Pt", "Pt", "Pt", "Pt", "Pt", "Pt", "Si", "Si", "Si", "Si", "Si", "Si", "Si", "Si", "Pt", "Pt", "Pt", "Pt"], "cartesian_positions_angstrom": [[-5.763, 2.366, -16.781], [-1.431, 0.596, -16.754], [-5.796, 5.86, -16.77], [-7.504, 0.588, -16.611], [-1.398, 4.135, -16.605], [-7.525, 4.098, -16.524], [-3.855, 0.579, -15.842], [-3.832, 4.118, -15.813], [-1.749, 5.976, -14.893], [-1.746, 2.306, -14.862], [-6.835, 5.955, -14.477], [-8.547, 0.633, -14.458], [-6.771, 2.285, -14.457], [-4.282, 5.941, -14.32], [-4.257, 2.3, -14.31], [-8.378, 4.065, -14.305], [-4.392, 4.103, -12.359], [-4.364, 0.484, -12.122], [-8.72, 0.121, -11.803], [-0.054, 4.477, -11.805], [-2.278, 3.541, -10.745], [-6.522, 3.575, -10.705], [-6.493, 0.914, -10.591], [-2.245, 0.891, -10.588], [-2.192, 4.422, -8.216], [-6.501, 4.434, -8.183], [-6.508, 7.093, -8.1], [-2.195, 7.078, -8.091], [-8.698, 3.565, -6.926], [-8.7, 0.894, -6.891], [-4.337, 3.568, -6.902], [-4.352, 0.905, -6.864], [-4.346, 7.088, -4.391], [-4.346, 4.424, -4.391], [-8.692, 7.088, -4.391], [-8.692, 4.424, -4.391], [-6.519, 3.544, -3.136], [-6.519, 0.879, -3.136], [-2.173, 3.544, -3.136], [-2.173, 0.879, -3.136], [-2.173, 7.088, -0.627], [-2.173, 4.424, -0.627], [-6.519, 7.088, -0.627], [-6.519, 4.424, -0.627], [-4.346, 3.544, 0.627], [-4.346, 0.879, 0.627], [-8.692, 3.544, 0.627], [-8.692, 0.879, 0.627], [-8.692, 7.088, 3.136], [-8.692, 4.424, 3.136], [-4.346, 7.088, 3.136], [-4.346, 4.424, 3.136], [-2.173, 3.544, 4.391], [-2.173, 0.879, 4.391], [-6.519, 3.544, 4.391], [-6.519, 0.879, 4.391], [-6.516, 7.104, 6.916], [-6.517, 4.433, 6.892], [-2.169, 7.108, 6.897], [-2.161, 4.444, 6.867], [-4.323, 3.53, 8.073], [-0.008, 3.534, 8.1], [-0.011, 0.875, 8.206], [-4.329, 0.876, 8.202], [-4.264, 4.429, 10.567], [-0.027, 4.421, 10.597], [-0.014, 7.078, 10.722], [-4.263, 7.085, 10.72], [-6.456, 3.754, 11.844], [-6.485, 0.921, 11.869], [-2.164, 4.056, 12.164], [-2.168, 0.528, 12.376], [-8.418, 2.414, 14.042], [-2.513, 2.358, 14.302], [-6.468, 0.335, 14.339], [-2.197, 5.845, 14.352], [-8.364, 5.816, 14.469], [-6.458, 4.348, 14.47], [-4.962, 2.385, 14.743], [-4.628, 5.864, 14.937], [-2.614, 4.065, 15.866], [-2.604, 0.597, 15.866], [-7.633, 0.558, 16.458], [-7.663, 4.098, 16.543], [-5.097, 0.596, 16.723], [-0.716, 2.292, 16.754], [-0.705, 5.904, 16.773], [-5.037, 4.101, 16.807], [-2.612, 4.109, 18.274], [-2.646, 0.535, 18.262], [-6.928, 2.34, 18.302], [-6.937, 5.884, 18.33], [-4.377, 2.318, 18.427], [-4.406, 5.888, 18.42], [-0.72, 2.334, 19.103], [-0.721, 5.884, 19.138], [-7.285, 4.1, 19.93], [-7.294, 0.571, 19.932], [-3.603, 4.1, 20.573], [-3.606, 0.553, 20.574], [-1.078, 4.103, 20.723], [-1.085, 0.577, 20.726], [-5.337, 2.322, 20.744], [-5.33, 5.868, 20.762], [-7.157, 4.092, 22.315], [-7.163, 0.554, 22.316], [-2.708, 2.338, 22.355], [-2.7, 5.88, 22.368], [-0.186, 2.327, 22.529], [-0.183, 5.868, 22.521], [-5.187, 2.331, 23.136], [-5.198, 5.873, 23.157], [-3.062, 4.1, 23.95], [-3.071, 0.567, 23.944], [-8.075, 4.081, 24.668], [-8.088, 0.567, 24.66], [-5.563, 4.094, 24.775], [-5.572, 0.575, 24.769], [-1.112, 2.325, 24.849], [-1.133, 5.852, 24.837]]}, "structure_relaxed_in_r2scan": {"lattice_angstrom": [[0.0, 7.089, 0.0], [-8.692, 0.0, 0.0], [2.633, -1.794, 43.048]], "species": ["Pt", "Pt", "Pt", "Si", "Pt", "Si", "Si", "Si", "Si", "Si", "Si", "Pt", "Si", "Pt", "Pt", "Pt", "Se", "Cd", "Cd", "Se", "Cd", "Cd", "Se", "Se", "Se", "Se", "Cd", "Cd", "Cd", "Se", "Cd", "Se", "Cd", "Se", "Cd", "Se", "Cd", "Se", "Cd", "Se", "Cd", "Se", "Cd", "Se", "Cd", "Se", "Cd", "Se", "Cd", "Se", "Cd", "Se", "Cd", "Se", "Cd", "Se", "Cd", "Se", "Cd", "Se", "Cd", "Cd", "Se", "Se", "Se", "Se", "Cd", "Cd", "Cd", "Se", "Cd", "Se", "Cd", "Pt", "Pt", "Pt", "Si", "Pt", "Si", "Si", "Si", "Si", "Si", "Si", "Pt", "Pt", "Pt", "Pt", "Pt", "Pt", "Pt", "Pt", "Si", "Si", "Si", "Si", "Si", "Si", "Si", "Si", "Pt", "Pt", "Pt", "Pt", "Pt", "Pt", "Pt", "Pt", "Si", "Si", "Si", "Si", "Si", "Si", "Si", "Si", "Pt", "Pt", "Pt", "Pt"], "cartesian_positions_angstrom": [[-5.777, 2.315, -16.788], [-1.414, 0.615, -16.768], [-5.816, 5.835, -16.763], [-7.506, 0.568, -16.592], [-1.374, 4.214, -16.566], [-7.52, 4.074, -16.481], [-3.814, 0.575, -15.853], [-3.807, 4.131, -15.826], [-1.75, 6.028, -14.843], [-1.726, 2.312, -14.87], [-6.841, 5.919, -14.444], [-8.542, 0.601, -14.456], [-6.745, 2.24, -14.451], [-4.285, 5.938, -14.355], [-4.255, 2.309, -14.361], [-8.298, 3.993, -14.261], [-4.384, 4.098, -12.395], [-4.397, 0.531, -12.182], [-8.759, 0.106, -11.791], [-0.075, 4.478, -11.768], [-2.288, 3.541, -10.728], [-6.535, 3.575, -10.716], [-6.506, 0.912, -10.587], [-2.29, 0.888, -10.585], [-2.207, 4.43, -8.198], [-6.503, 4.443, -8.187], [-6.515, 7.104, -8.101], [-2.205, 7.086, -8.094], [-8.702, 3.574, -6.934], [-8.708, 0.899, -6.892], [-4.351, 3.571, -6.899], [-4.359, 0.909, -6.86], [-4.346, 7.088, -4.391], [-4.346, 4.424, -4.391], [-8.692, 7.088, -4.391], [-8.692, 4.424, -4.391], [-6.519, 3.544, -3.136], [-6.519, 0.879, -3.136], [-2.173, 3.544, -3.136], [-2.173, 0.879, -3.136], [-2.173, 7.088, -0.627], [-2.173, 4.424, -0.627], [-6.519, 7.088, -0.627], [-6.519, 4.424, -0.627], [-4.346, 3.544, 0.627], [-4.346, 0.879, 0.627], [-8.692, 3.544, 0.627], [-8.692, 0.879, 0.627], [-8.692, 7.088, 3.136], [-8.692, 4.424, 3.136], [-4.346, 7.088, 3.136], [-4.346, 4.424, 3.136], [-2.173, 3.544, 4.391], [-2.173, 0.879, 4.391], [-6.519, 3.544, 4.391], [-6.519, 0.879, 4.391], [-6.505, 7.116, 6.93], [-6.505, 4.442, 6.89], [-2.171, 7.118, 6.906], [-2.149, 4.455, 6.858], [-4.31, 3.55, 8.081], [-0.0, 3.549, 8.105], [-0.008, 0.886, 8.199], [-4.318, 0.893, 8.214], [-4.198, 4.45, 10.565], [0.01, 4.409, 10.598], [0.01, 7.063, 10.709], [-4.256, 7.093, 10.748], [-6.387, 3.736, 11.855], [-6.486, 0.941, 11.844], [-2.116, 4.12, 12.22], [-2.121, 0.523, 12.408], [-8.393, 2.428, 14.052], [-2.522, 2.359, 14.32], [-6.426, 0.315, 14.333], [-2.104, 5.842, 14.421], [-8.3, 5.788, 14.487], [-6.394, 4.321, 14.48], [-4.952, 2.351, 14.687], [-4.577, 5.849, 14.936], [-2.616, 4.051, 15.876], [-2.567, 0.609, 15.862], [-7.585, 0.561, 16.413], [-7.625, 4.064, 16.508], [-5.073, 0.655, 16.723], [-0.61, 2.258, 16.784], [-0.626, 5.902, 16.793], [-5.009, 4.079, 16.833], [-2.563, 4.112, 18.293], [-2.61, 0.506, 18.263], [-6.868, 2.374, 18.366], [-6.902, 5.892, 18.344], [-4.318, 2.318, 18.416], [-4.391, 5.89, 18.37], [-0.708, 2.34, 19.107], [-0.711, 5.901, 19.138], [-7.228, 4.13, 19.924], [-7.228, 0.573, 19.916], [-3.58, 4.115, 20.562], [-3.578, 0.53, 20.554], [-1.06, 4.121, 20.736], [-1.07, 0.594, 20.744], [-5.302, 2.3, 20.762], [-5.319, 5.856, 20.785], [-7.246, 4.053, 22.286], [-7.241, 0.538, 22.292], [-2.802, 2.357, 22.314], [-2.77, 5.896, 22.351], [-0.283, 2.318, 22.516], [-0.263, 5.861, 22.51], [-5.315, 2.363, 23.138], [-5.315, 5.908, 23.146], [-3.155, 4.107, 23.936], [-3.159, 0.584, 23.921], [-8.201, 4.072, 24.662], [-8.2, 0.579, 24.664], [-5.681, 4.151, 24.738], [-5.696, 0.614, 24.749], [-1.256, 2.302, 24.814], [-1.258, 5.837, 24.796]]}}, {"contact_face": "(100)", "contact_strains_percent": [6.7, 0.8], "area_angstrom2": 92.4, "formula": "Cd42Pt56Se42Si48", "electron_barrier_eV": 0.26, "hole_barrier_eV": 1.15, "interface_energy_J_per_m2": 1.03, "rough_electron_barriers_at_the_semiconductors_upper_and_lower_faces_from_the_field_in_its_middle_eV": [0.19, 0.34], "k_mesh": [4, 2, 1], "largest_force_eV_per_angstrom": 0.075, "relaxation_settled": true, "thickest_mixed_layer_angstrom": 0.0, "contact_atoms": 104, "contact_atoms_over_3.6_angstrom_from_the_semiconductors": 82, "structure_from_the_learned_potential": {"lattice_angstrom": [[0.0, 7.089, 0.0], [-13.038, 0.0, 0.0], [-2.898, -3.425, 44.459]], "species": ["Pt", "Pt", "Pt", "Pt", "Pt", "Pt", "Pt", "Pt", "Si", "Si", "Si", "Si", "Si", "Si", "Si", "Si", "Pt", "Pt", "Pt", "Pt", "Pt", "Pt", "Pt", "Pt", "Cd", "Se", "Cd", "Se", "Se", "Cd", "Cd", "Se", "Se", "Cd", "Cd", "Se", "Se", "Cd", "Cd", "Se", "Se", "Cd", "Cd", "Se", "Cd", "Se", "Cd", "Se", "Cd", "Se", "Cd", "Se", "Cd", "Se", "Cd", "Se", "Cd", "Se", "Cd", "Se", "Cd", "Se", "Cd", "Se", "Cd", "Se", "Cd", "Se", "Cd", "Se", "Cd", "Se", "Cd", "Se", "Cd", "Se", "Cd", "Se", "Cd", "Se", "Cd", "Se", "Cd", "Se", "Cd", "Se", "Cd", "Se", "Cd", "Se", "Cd", "Se", "Se", "Cd", "Cd", "Se", "Se", "Cd", "Cd", "Se", "Se", "Cd", "Se", "Se", "Cd", "Cd", "Se", "Cd", "Pt", "Pt", "Pt", "Pt", "Pt", "Pt", "Pt", "Pt", "Si", "Si", "Si", "Si", "Si", "Si", "Si", "Si", "Pt", "Pt", "Pt", "Pt", "Pt", "Pt", "Pt", "Pt", "Si", "Si", "Si", "Si", "Si", "Si", "Si", "Si", "Pt", "Pt", "Pt", "Pt", "Pt", "Pt", "Pt", "Pt", "Si", "Si", "Si", "Si", "Si", "Si", "Si", "Si", "Pt", "Pt", "Pt", "Pt", "Pt", "Pt", "Pt", "Pt", "Si", "Si", "Si", "Si", "Si", "Si", "Si", "Si", "Pt", "Pt", "Pt", "Pt", "Pt", "Pt", "Pt", "Pt", "Si", "Si", "Si", "Si", "Si", "Si", "Si", "Si"], "cartesian_positions_angstrom": [[-0.534, 0.895, -16.92], [-10.367, 2.622, -16.875], [-6.872, 0.344, -16.85], [-7.093, 4.405, -16.8], [-3.816, 6.181, -16.769], [-10.195, 5.604, -16.831], [-0.515, 3.902, -16.841], [-3.806, 2.142, -16.756], [-12.722, 5.964, -15.691], [-9.528, 0.589, -15.607], [-2.798, 4.191, -15.583], [-6.203, 2.437, -15.519], [-12.812, 2.343, -14.877], [-6.468, 6.049, -14.821], [-3.147, 0.664, -14.801], [-9.838, 4.264, -14.812], [-7.666, 0.994, -14.273], [-0.87, 0.362, -14.236], [-10.953, 6.345, -14.203], [-0.79, 4.4, -14.217], [-4.229, 2.756, -14.169], [-7.585, 4.016, -14.15], [-4.189, 5.69, -14.112], [-10.591, 2.134, -14.121], [-4.505, 0.611, -12.209], [-4.343, 4.135, -12.084], [-9.056, 0.264, -12.079], [-8.534, 4.608, -11.892], [-0.126, 4.528, -11.827], [-12.886, 0.139, -11.763], [-10.819, 3.501, -11.04], [-6.673, 0.873, -10.74], [-2.254, 0.834, -10.695], [-6.555, 3.497, -10.554], [-2.171, 3.452, -10.548], [-10.889, 0.962, -10.349], [-10.861, 4.391, -8.338], [-6.522, 0.033, -8.212], [-2.208, 0.022, -8.167], [-6.508, 4.449, -8.114], [-2.17, 4.436, -8.113], [-10.866, 6.983, -7.906], [-8.757, 3.578, -6.924], [-8.656, 0.902, -6.871], [-4.338, 3.537, -6.876], [-4.374, 0.882, -6.906], [-12.962, 3.568, -6.922], [-13.089, 0.894, -6.875], [-4.346, 7.088, -4.391], [-4.346, 4.424, -4.391], [-13.038, 7.088, -4.391], [-13.038, 4.424, -4.391], [-8.692, 7.088, -4.391], [-8.692, 4.424, -4.391], [-6.519, 3.544, -3.136], [-6.519, 0.879, -3.136], [-2.173, 3.544, -3.136], [-2.173, 0.879, -3.136], [-10.865, 3.544, -3.136], [-10.865, 0.879, -3.136], [-2.173, 7.088, -0.627], [-2.173, 4.424, -0.627], [-10.865, 7.088, -0.627], [-10.865, 4.424, -0.627], [-6.519, 7.088, -0.627], [-6.519, 4.424, -0.627], [-4.346, 3.544, 0.627], [-4.346, 0.879, 0.627], [-13.038, 3.544, 0.627], [-13.038, 0.879, 0.627], [-8.692, 3.544, 0.627], [-8.692, 0.879, 0.627], [-13.038, 7.088, 3.136], [-13.038, 4.424, 3.136], [-8.692, 7.088, 3.136], [-8.692, 4.424, 3.136], [-4.346, 7.088, 3.136], [-4.346, 4.424, 3.136], [-2.173, 3.544, 4.391], [-2.173, 0.879, 4.391], [-10.865, 3.544, 4.391], [-10.865, 0.879, 4.391], [-6.519, 3.544, 4.391], [-6.519, 0.879, 4.391], [-10.892, 7.097, 6.912], [-10.79, 4.424, 6.889], [-6.534, 7.067, 6.868], [-6.555, 4.411, 6.922], [-2.11, 7.108, 6.906], [-2.206, 4.437, 6.873], [-13.022, 3.452, 7.904], [-4.355, 0.894, 8.082], [-8.678, 0.872, 8.157], [-4.372, 3.559, 8.145], [-8.68, 3.548, 8.284], [0.013, 0.847, 8.281], [-13.002, 4.496, 10.351], [-4.342, 7.061, 10.534], [-8.681, 6.966, 10.586], [-4.263, 4.425, 10.665], [-8.711, 4.343, 10.833], [-13.005, 7.06, 10.918], [-2.28, 1.01, 11.783], [-10.718, 0.903, 11.901], [-1.908, 3.734, 11.892], [-11.169, 3.624, 11.982], [-6.483, 0.7, 12.077], [-6.369, 4.114, 12.198], [-13.04, 2.861, 14.142], [-9.758, 4.595, 14.156], [-6.567, 6.292, 14.12], [-3.114, 0.949, 14.143], [-9.768, 0.563, 14.229], [-6.421, 2.135, 14.208], [-12.788, 5.761, 14.242], [-3.003, 4.062, 14.32], [-0.86, 0.728, 14.862], [-7.532, 4.209, 14.836], [-4.282, 6.027, 14.846], [-10.842, 2.607, 14.924], [-4.442, 2.532, 15.472], [-10.938, 6.093, 15.605], [-1.112, 4.364, 15.616], [-7.86, 0.708, 15.636], [-3.698, 0.495, 16.782], [-6.937, 5.777, 16.802], [-7.144, 2.752, 16.82], [-10.381, 1.046, 16.887], [-0.441, 2.26, 16.873], [-10.21, 4.039, 16.897], [-0.635, 6.39, 16.896], [-3.975, 4.554, 16.882], [-2.649, 2.565, 17.705], [-12.398, 4.33, 17.763], [-5.866, 0.744, 17.722], [-9.1, 6.087, 17.777], [-5.784, 4.293, 18.426], [-2.523, 6.079, 18.363], [-8.966, 2.556, 18.436], [-12.241, 0.788, 18.435], [-3.258, 4.064, 19.546], [-12.993, 5.841, 19.568], [-6.532, 2.258, 19.53], [-9.741, 0.52, 19.564], [-3.43, 1.026, 19.528], [-0.144, 2.813, 19.588], [-6.723, 6.332, 19.552], [-9.942, 4.579, 19.608], [-1.257, 0.755, 20.489], [-11.021, 2.522, 20.527], [-4.532, 6.07, 20.482], [-7.775, 4.282, 20.528], [-4.642, 2.502, 21.139], [-1.385, 4.288, 21.147], [-7.886, 0.726, 21.197], [-11.148, 6.057, 21.188], [-3.798, 4.537, 22.217], [-0.532, 6.308, 22.231], [-7.029, 2.759, 22.258], [-10.277, 0.985, 22.26], [-3.631, 0.499, 22.264], [-0.357, 2.276, 22.274], [-6.857, 5.81, 22.303], [-10.092, 4.044, 22.294], [-2.539, 2.527, 23.241], [-12.29, 4.307, 23.255], [-5.795, 0.76, 23.299], [-9.036, 6.09, 23.308], [-5.73, 4.315, 23.904], [-2.458, 6.09, 23.873], [-8.99, 2.555, 23.929], [-12.242, 0.785, 23.893], [-3.451, 4.064, 24.87], [-13.201, 5.842, 24.894], [-6.71, 2.306, 24.974], [-9.975, 0.546, 24.958], [-3.562, 0.997, 24.966], [-0.31, 2.788, 24.956], [-6.851, 6.314, 25.025], [-10.149, 4.562, 24.962], [-1.34, 0.73, 26.025], [-11.114, 2.524, 26.092], [-4.633, 6.049, 26.041], [-7.86, 4.27, 26.066], [-4.546, 2.539, 26.639], [-1.246, 4.276, 26.629], [-7.796, 0.756, 26.722], [-11.026, 6.044, 26.711]]}, "structure_relaxed_in_r2scan": {"lattice_angstrom": [[0.0, 7.089, 0.0], [-13.038, 0.0, 0.0], [-2.822, -3.415, 44.459]], "species": ["Pt", "Pt", "Pt", "Pt", "Pt", "Pt", "Pt", "Pt", "Si", "Si", "Si", "Si", "Si", "Si", "Si", "Si", "Pt", "Pt", "Pt", "Pt", "Pt", "Pt", "Pt", "Pt", "Cd", "Se", "Cd", "Se", "Se", "Cd", "Cd", "Se", "Se", "Cd", "Cd", "Se", "Se", "Cd", "Cd", "Se", "Se", "Cd", "Cd", "Se", "Cd", "Se", "Cd", "Se", "Cd", "Se", "Cd", "Se", "Cd", "Se", "Cd", "Se", "Cd", "Se", "Cd", "Se", "Cd", "Se", "Cd", "Se", "Cd", "Se", "Cd", "Se", "Cd", "Se", "Cd", "Se", "Cd", "Se", "Cd", "Se", "Cd", "Se", "Cd", "Se", "Cd", "Se", "Cd", "Se", "Cd", "Se", "Cd", "Se", "Cd", "Se", "Cd", "Se", "Se", "Cd", "Cd", "Se", "Se", "Cd", "Cd", "Se", "Se", "Cd", "Se", "Se", "Cd", "Cd", "Se", "Cd", "Pt", "Pt", "Pt", "Pt", "Pt", "Pt", "Pt", "Pt", "Si", "Si", "Si", "Si", "Si", "Si", "Si", "Si", "Pt", "Pt", "Pt", "Pt", "Pt", "Pt", "Pt", "Pt", "Si", "Si", "Si", "Si", "Si", "Si", "Si", "Si", "Pt", "Pt", "Pt", "Pt", "Pt", "Pt", "Pt", "Pt", "Si", "Si", "Si", "Si", "Si", "Si", "Si", "Si", "Pt", "Pt", "Pt", "Pt", "Pt", "Pt", "Pt", "Pt", "Si", "Si", "Si", "Si", "Si", "Si", "Si", "Si", "Pt", "Pt", "Pt", "Pt", "Pt", "Pt", "Pt", "Pt", "Si", "Si", "Si", "Si", "Si", "Si", "Si", "Si"], "cartesian_positions_angstrom": [[-0.546, 0.907, -16.934], [-10.289, 2.635, -16.914], [-6.781, 0.345, -16.818], [-7.102, 4.45, -16.813], [-3.867, 6.245, -16.786], [-10.075, 5.613, -16.82], [-0.493, 3.89, -16.788], [-3.847, 2.124, -16.722], [-12.878, 5.921, -15.562], [-9.53, 0.602, -15.631], [-2.928, 4.202, -15.626], [-6.167, 2.466, -15.458], [-12.839, 2.438, -14.849], [-6.435, 6.082, -14.793], [-3.199, 0.67, -14.746], [-9.802, 4.247, -14.804], [-7.708, 1.044, -14.305], [-0.921, 0.447, -14.226], [-10.998, 6.374, -14.278], [-1.054, 4.363, -14.162], [-4.19, 2.769, -14.114], [-7.542, 4.065, -14.136], [-4.169, 5.692, -14.102], [-10.621, 2.15, -14.121], [-4.476, 0.627, -12.197], [-4.312, 4.167, -12.044], [-9.021, 0.292, -12.084], [-8.501, 4.651, -11.888], [-0.149, 4.468, -11.821], [-12.845, 0.052, -11.803], [-10.806, 3.437, -11.252], [-6.649, 0.875, -10.711], [-2.199, 0.798, -10.68], [-6.526, 3.505, -10.557], [-2.154, 3.415, -10.491], [-10.877, 0.951, -10.364], [-10.853, 4.367, -8.39], [-6.525, 0.012, -8.192], [-2.176, 0.003, -8.162], [-6.511, 4.437, -8.102], [-2.167, 4.424, -8.069], [-10.85, 6.951, -7.918], [-8.782, 3.582, -6.936], [-8.66, 0.903, -6.87], [-4.345, 3.516, -6.869], [-4.359, 0.865, -6.909], [-12.925, 3.569, -6.934], [-13.056, 0.89, -6.874], [-4.346, 7.088, -4.391], [-4.346, 4.424, -4.391], [-13.038, 7.088, -4.391], [-13.038, 4.424, -4.391], [-8.692, 7.088, -4.391], [-8.692, 4.424, -4.391], [-6.519, 3.544, -3.136], [-6.519, 0.879, -3.136], [-2.173, 3.544, -3.136], [-2.173, 0.879, -3.136], [-10.865, 3.544, -3.136], [-10.865, 0.879, -3.136], [-2.173, 7.088, -0.627], [-2.173, 4.424, -0.627], [-10.865, 7.088, -0.627], [-10.865, 4.424, -0.627], [-6.519, 7.088, -0.627], [-6.519, 4.424, -0.627], [-4.346, 3.544, 0.627], [-4.346, 0.879, 0.627], [-13.038, 3.544, 0.627], [-13.038, 0.879, 0.627], [-8.692, 3.544, 0.627], [-8.692, 0.879, 0.627], [-13.038, 7.088, 3.136], [-13.038, 4.424, 3.136], [-8.692, 7.088, 3.136], [-8.692, 4.424, 3.136], [-4.346, 7.088, 3.136], [-4.346, 4.424, 3.136], [-2.173, 3.544, 4.391], [-2.173, 0.879, 4.391], [-10.865, 3.544, 4.391], [-10.865, 0.879, 4.391], [-6.519, 3.544, 4.391], [-6.519, 0.879, 4.391], [-10.899, 7.097, 6.916], [-10.824, 4.425, 6.882], [-6.549, 7.05, 6.864], [-6.569, 4.398, 6.917], [-2.122, 7.1, 6.913], [-2.213, 4.431, 6.874], [-13.04, 3.466, 7.944], [-4.372, 0.881, 8.067], [-8.686, 0.863, 8.148], [-4.383, 3.543, 8.141], [-8.714, 3.534, 8.259], [0.006, 0.843, 8.281], [-13.032, 4.469, 10.402], [-4.388, 7.03, 10.518], [-8.71, 6.964, 10.599], [-4.281, 4.398, 10.648], [-8.744, 4.333, 10.787], [-13.0, 7.054, 10.905], [-2.303, 0.94, 11.753], [-10.726, 0.899, 11.937], [-1.954, 3.653, 11.921], [-11.138, 3.622, 12.009], [-6.506, 0.718, 12.056], [-6.397, 4.142, 12.203], [-13.026, 2.901, 14.158], [-9.777, 4.576, 14.219], [-6.59, 6.294, 14.102], [-3.16, 0.905, 14.11], [-9.715, 0.553, 14.251], [-6.479, 2.152, 14.178], [-12.719, 5.803, 14.303], [-3.009, 4.021, 14.349], [-0.909, 0.769, 14.854], [-7.535, 4.225, 14.792], [-4.336, 5.992, 14.831], [-10.834, 2.564, 14.951], [-4.503, 2.505, 15.448], [-10.88, 6.108, 15.658], [-1.116, 4.405, 15.612], [-7.799, 0.691, 15.621], [-3.666, 0.489, 16.766], [-6.882, 5.745, 16.803], [-7.061, 2.757, 16.811], [-10.333, 1.042, 16.906], [-0.46, 2.298, 16.885], [-10.204, 4.03, 16.939], [-0.697, 6.431, 16.888], [-3.995, 4.578, 16.872], [-2.679, 2.575, 17.655], [-12.405, 4.344, 17.743], [-5.852, 0.738, 17.688], [-9.055, 6.057, 17.782], [-5.761, 4.315, 18.456], [-2.552, 6.1, 18.375], [-8.913, 2.55, 18.42], [-12.243, 0.799, 18.398], [-3.233, 4.057, 19.517], [-13.033, 5.838, 19.534], [-6.464, 2.261, 19.514], [-9.72, 0.507, 19.554], [-3.419, 1.079, 19.537], [-0.131, 2.851, 19.608], [-6.707, 6.385, 19.556], [-9.904, 4.598, 19.631], [-1.223, 0.793, 20.456], [-10.979, 2.539, 20.478], [-4.494, 6.114, 20.451], [-7.716, 4.305, 20.489], [-4.628, 2.528, 21.157], [-1.359, 4.309, 21.167], [-7.868, 0.741, 21.189], [-11.123, 6.063, 21.167], [-3.737, 4.593, 22.179], [-0.408, 6.347, 22.184], [-7.078, 2.802, 22.246], [-10.271, 1.016, 22.227], [-3.698, 0.483, 22.3], [-0.373, 2.241, 22.31], [-6.911, 5.77, 22.343], [-10.138, 3.994, 22.327], [-2.581, 2.506, 23.219], [-12.342, 4.282, 23.247], [-5.876, 0.755, 23.246], [-9.114, 6.069, 23.245], [-5.749, 4.31, 23.925], [-2.539, 6.092, 23.904], [-9.006, 2.527, 23.955], [-12.307, 0.753, 23.957], [-3.498, 4.03, 24.846], [-13.362, 5.798, 24.852], [-6.702, 2.264, 24.96], [-10.049, 0.491, 24.924], [-3.582, 1.052, 25.013], [-0.322, 2.802, 24.998], [-6.794, 6.366, 25.064], [-10.088, 4.589, 24.999], [-1.321, 0.755, 26.078], [-11.027, 2.547, 26.07], [-4.56, 6.083, 26.042], [-7.778, 4.301, 26.016], [-4.479, 2.572, 26.719], [-1.156, 4.284, 26.723], [-7.707, 0.786, 26.786], [-10.866, 6.05, 26.806]]}}], "notes_on_the_results": {"notes": ["the search could add or remove atoms at the chemical potentials given, as if from a reservoir, and the interface energy includes what that gained; had the two crystals been their only source, with pure elements left over, the same cells would give 1.25 J/m², or less if those elements reacted in turn", "the calculated gap is 0.2 to 0.4 eV narrower than the measured one"]}, "run_times": ["structure search with the learned potential PET-MAD, 3 runs (120 to 188 atoms): 669 to 1,113 s each on 16 vCPUs (AMD EPYC).", "r²SCAN relaxation in our DFT code, 3 runs (120 to 188 atoms): 286 to 425 s each on 16 vCPUs (AMD EPYC).", "r²SCAN single point in our DFT code (152 atoms): 2,170 s on 16 vCPUs (Intel Xeon).", "r²SCAN single point in our DFT code (120 atoms): 283 s on 16 vCPUs (AMD EPYC).", "r²SCAN single point in our DFT code (188 atoms): 146 s on 60 vCPUs (AMD EPYC)."]}